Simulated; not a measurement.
{"formula": "Ho6MnTe2", "space_group": "P-62m", "property": "electric field gradients and quadrupole couplings", "method": {"name": "r²SCAN+rVV10", "program": "our DFT code", "known_error": "In our tests on 74 crystals, none a known magnet or with a U, 83 quadrupole couplings lay typically 10% from the measured ones, but small ones can be far off, and in four salts with nearly degenerate d orbitals Fe's Mössbauer splittings were mostly 1.6 to 3 times too large."}, "notes": ["The gradients are for atoms at rest. Vzz is the tensor's principal value of largest size. A coupling is the size of eQVzz/h, for the isotope's tabulated quadrupole moment Q (Stone, IAEA, INDC(NDS)-0833, 2021). A site's number counts its element's sites in the structure's order.", "Spin–orbit coupling is left out, which can move the gradients at and beside Te. In our tests it moved some heavy elements' by next to nothing, and Bi's in Bi₂Se₃ by over half.", "The gradients are those of the magnetic state, whose order, uneven filling of the orbitals or slight distortion can give a site a gradient or an asymmetry that the structure's symmetry forbids. Where it makes a site's atoms differ, the largest is given. An NQR line leaves out the hyperfine field of that order, which would split it.", "In our tests on five metals of lanthanides with 4f in the core, each relaxed in both codes, our DFT code's and VASP's gradients at atoms other than the lanthanide and Pt differed by up to a quarter, and small ones and their asymmetries by more.", "Any hyperfine field from the 4f moments of Ho is left out.", "The remaining notes are on the crystal's structure and ground state.", "Ho is calculated as trivalent, with its 4f electrons held in the core, so their moment and levels are left out. Its PAW file is pslibrary's, regenerated with an added f projector that was set by agreement with VASP.", "The ground state's values with spin–orbit coupling are our DFT code's without it, plus the changes that VASP finds in r²SCAN, since our DFT code can't add it with our PAW files that hold 4f electrons in the core.", "r²SCAN+rVV10 can give a metal moments that are too large, or that the real one lacks, and can choose the wrong order."], "caution": "Some of these results are doubtful; see the notes after them.", "values": {"sites": {"Ho1": {"Vzz_1e21_V_per_m2": null}, "Ho2": {"Vzz_1e21_V_per_m2": null}, "Mn": {"Vzz_1e21_V_per_m2": 2.4, "asymmetry": 0.0, "Vzz_axis": "along c", "isotope": "55Mn", "quadrupole_coupling_size_MHz": 19.1, "highest_NQR_line_MHz": 5.74}, "Te": {"Vzz_1e21_V_per_m2": -4.4, "asymmetry": 0.0}}}, "structure": {"cell": {"a": 8.173, "c": 4.1}, "sites": [["Ho", "3f", 0.3966, 0, 0], ["Ho", "3g", 0.7599, 0, 0.5], ["Mn", "1a", 0, 0, 0], ["Te", "2d", "1/3", "2/3", 0.5]], "relaxed_in": "r²SCAN+rVV10", "starting_structure": "a calculated one from the Materials Project"}, "ground_state": {"method": "r²SCAN+rVV10", "program": "our DFT code", "energy_above_hull_meV_per_atom": 0, "magnetic_order_without_4f_moments": "ferrimagnetic"}, "notes_on_the_results": {"notes": ["In 10²¹ V/m², Vzz comes out as −11.0 (asymmetry 0.53) at Ho1 and −6.77 (asymmetry 0.23) at Ho2. That isn't given as a value, since the 4f electrons are frozen as a round shell, which leaves out their own gradient.", "By Löwdin's projections, Mn's d orbitals hold 5.65 electrons, and dxy + dx²−y² − (dxz + dyz)/2 − dz² is −0.13, with z along the axis of Vzz. These counts move charge from anions to cations, so they compare only between sites with like neighbours, and to about 0.03 electron. A positive imbalance makes Vzz more positive, but uneven p orbitals, which aren't counted, often outweigh it.", "At Te, a coarser mesh of k-points may change the gradient by up to a quarter, or by 0.04 × 10²¹ V/m² where it is small."]}, "run_times": {"this_property": ["Our DFT code, r²SCAN+rVV10 single point with electric field gradients, 2 runs (9 atoms, spin-polarised): 65 s (1,024 k-points) and 1.8 min (2,000 k-points) on 16 vCPUs (AMD EPYC).", "Our DFT code, r²SCAN+rVV10 single point (9 atoms, 432 k-points, spin-polarised): 42 s on 16 vCPUs (AMD EPYC).", "Together these used 57 vCPU-minutes."]}}